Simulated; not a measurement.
{"series": "Core levels after a step on Si₀.₅Ge₀.₅(100), with OH on each dimer's Si and H on its Ge, on alternate sides of the row: M(NMe₂)₄ binds at O–H and loses NMe₂ as HNMe₂", "what_changes": "the central atom M", "about": "These values are gathered from the members' own records, and the series may have further members that aren't given here. A pair of members is compared in the methods that have both. The methods disagree on it if two put it in opposite orders, each by more than any stated margin, and it's otherwise too close to tell if one is within that margin. Signs are counted likewise. A percentage is null where the mean size is within the margin. Agreement between methods doesn't show that they're right.", "quantities": [{"quantity": "N 1s binding energy from the clean face's vacuum level, in eV", "methods_and_checks": ["Plane-wave PAW DFT in VASP 6.6.1, as the difference of total energies with and without a core hole, corrected on a surface for the hole's periodic images. Each functional takes the same structure, which r²SCAN+rVV10 in our DFT code relaxed, mostly from a learned potential's proposal. Each element's binding energies are tied to one measured line, so the functionals' agreement on their size shows little, and it's their changes between members that test them. The runs have a frozen core, and on our test molecules r²SCAN's 2p shifts of Al, Si, P and S were on average 6 to 7% larger than all-electron PySCF's, by up to 0.6 eV, and some metals' were off by as large a share or more. A small shift whose initial- and final-state parts nearly cancel can be off by a larger one. A member with unlike atoms of an element gives the sort that its note names. Unless the quantity names an element, that atom can be of another element from one member to the next, as the one that binds comes first. Outside metals each face has its own zero, its vacuum level, so a change of binding energy between faces includes that of their potentials, and spectra wouldn't show it as it stands. Members can differ in their site and coverage, and their own records have the known errors."], "members": [{"member": "Hf", "note": "1s of N in C6H18HfN3, bonded to 2 C and Hf; its sort is unchecked against measurements", "r²SCAN": 402.43, "HSE06": 402.46, "PBEsol": 402.57}, {"member": "Ti", "note": "1s of N in C6H18N3Ti, bonded to 2 C and Ti; its sort is unchecked against measurements", "r²SCAN": 402.35, "HSE06": 402.42, "PBEsol": 402.5}], "agreement": {"margin": 0.1, "all methods": {"on_each_member's_sign": {"agree": 2, "disagree": 0}, "on_each_pair's_order": {"agree": 0, "disagree": 0, "too_close_to_tell": 1}}, "HSE06 against r²SCAN": {"on_each_member's_sign": {"agree": 2, "disagree": 0}, "on_each_pair's_order": {"agree": 0, "disagree": 0, "too_close_to_tell": 1}, "mean_difference": 0.05, "mean_absolute_difference_as_percent_of_the_mean_size": 0.0, "mean_absolute_difference_in_changes_between_members_as_percent_of_their_mean_size": null}, "PBEsol against r²SCAN": {"on_each_member's_sign": {"agree": 2, "disagree": 0}, "on_each_pair's_order": {"agree": 0, "disagree": 0, "too_close_to_tell": 1}, "mean_difference": 0.145, "mean_absolute_difference_as_percent_of_the_mean_size": 0.0, "mean_absolute_difference_in_changes_between_members_as_percent_of_their_mean_size": null}}}, {"quantity": "C 1s binding energy from the clean face's vacuum level, in eV", "methods_and_checks": ["Plane-wave PAW DFT in VASP 6.6.1, as the difference of total energies with and without a core hole, corrected on a surface for the hole's periodic images. Each functional takes the same structure, which r²SCAN+rVV10 in our DFT code relaxed, mostly from a learned potential's proposal. Each element's binding energies are tied to one measured line, so the functionals' agreement on their size shows little, and it's their changes between members that test them. The runs have a frozen core, and on our test molecules r²SCAN's 2p shifts of Al, Si, P and S were on average 6 to 7% larger than all-electron PySCF's, by up to 0.6 eV, and some metals' were off by as large a share or more. A small shift whose initial- and final-state parts nearly cancel can be off by a larger one. A member with unlike atoms of an element gives the sort that its note names. Unless the quantity names an element, that atom can be of another element from one member to the next, as the one that binds comes first. Outside metals each face has its own zero, its vacuum level, so a change of binding energy between faces includes that of their potentials, and spectra wouldn't show it as it stands. Members can differ in their site and coverage, and their own records have the known errors."], "members": [{"member": "Hf", "note": "1s of C in C6H18HfN3, bonded to 3 H and N; its sort is unchecked against measurements", "r²SCAN": 290.34, "HSE06": 290.36, "PBEsol": 290.29}, {"member": "Ti", "note": "1s of C in C6H18N3Ti, bonded to 3 H and N; its sort is unchecked against measurements", "r²SCAN": 290.11, "HSE06": 290.13, "PBEsol": 290.06}], "agreement": {"margin": 0.1, "all methods": {"on_each_member's_sign": {"agree": 2, "disagree": 0}, "on_each_pair's_order": {"agree": 1, "disagree": 0}}, "HSE06 against r²SCAN": {"on_each_member's_sign": {"agree": 2, "disagree": 0}, "on_each_pair's_order": {"agree": 1, "disagree": 0}, "mean_difference": 0.02, "mean_absolute_difference_as_percent_of_the_mean_size": 0.0, "mean_absolute_difference_in_changes_between_members_as_percent_of_their_mean_size": 0.0}, "PBEsol against r²SCAN": {"on_each_member's_sign": {"agree": 2, "disagree": 0}, "on_each_pair's_order": {"agree": 1, "disagree": 0}, "mean_difference": -0.05, "mean_absolute_difference_as_percent_of_the_mean_size": 0.0, "mean_absolute_difference_in_changes_between_members_as_percent_of_their_mean_size": 0.0}}}]}